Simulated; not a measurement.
{"formula": "Y2MgAl2", "space_group": "P4/mbm", "property": "optical response and colour of a metal", "method": {"name": "r²SCAN", "program": "dft", "known_error": "In our tests on 21 metals, its reflectance near 633 nm missed the measured one by 4 percentage points in the median, but by 19 to 28 in copper, TiN and AuAl₂, and in an earlier test by 38 in VN."}, "notes": ["The spectrum is that of independent particles, without local fields or spin–orbit coupling. The free electrons' damping isn't calculated, but taken as 0.1 eV. The transitions between bands are smeared by 0.1 eV, and their lifetimes, which would smooth peaks and dips, are left out.", "A reflectance is a flat surface's at normal incidence, and the colour is that of its mirror reflection in daylight. They and ε are means over polarisations. The film is free-standing and has that mean ε, and the sunlight is AM1.5G. The sphere is far smaller than the wavelength, and a value for a range is a mean over photon energy.", "The lowest plasmon is taken as the first energy at which ε₁ rises through zero with an ε₂ under 2, or under 5 if that zero is sharp. The strongest peak of energy loss can lie far higher. Over 8 eV ε₁ often grazes zero, so the plasmon can be many eV wide, and another zero could have counted. Its energy hasn't been tested against measurement."], "structure": {"cell": {"a": 7.416, "c": 4.462}, "sites": [["Y", "4g", 0.1705, 0.6705, 0], ["Mg", "2b", 0, 0, 0.5], ["Al", "4h", 0.374, 0.874, 0.5]], "relaxed_in": "r²SCAN", "starting_structure": "a calculated one from the Alexandria database"}, "values": {"unscreened_plasma_energy_of_free_electrons_eV": 3.39, "least_unscreened_plasma_energy_over_polarisations_eV": 3.22, "polarisation_of_plasmon_and_onset": "none, as they are those of the mean ε", "lowest_plasmon_eV": 12.93, "interband_onset_eV": null, "reflectance_percent": {"450 nm": 53, "550 nm": 52, "633 nm": 52, "650 nm": 51}, "permittivity_at_633_nm": {"ε1": -3.7, "ε2": 16}, "interband_ε2": {"0.5 eV": 53, "0.75 eV": 55, "1 eV": 35, "1.25 eV": 23, "1.5 eV": 14, "2 eV": 15, "3 eV": 8.1, "5 eV": 7.0}, "plasmonic_quality_−ε1/ε2_at_633_nm": 0.23, "colour_CIELAB": {"L*": 77, "a*": 0, "b*": -1, "C*": 1}, "sunlight_absorbed_by_an_opaque_piece_percent": 41, "daylight_through_a_10_nm_film_percent": 32, "width_of_hyperbolic_range_eV": 0.0, "absorption_of_a_small_sphere_in_water_um2_per_um3": {"400 to 700 nm": 23, "700 to 1350 nm": 7.8}, "mean_interband_ε2_from_800_to_2500_nm": 36}, "ground_state": {"method": "r²SCAN", "program": "dft", "energy_above_hull_meV_per_atom": 14, "magnetic_order": "none"}, "notes_on_the_results": {"notes": ["The free electrons' plasma energy is 3.39 eV (3.5 across c and 3.2 along c). The mean ε₁ first rises through zero at 3.39 eV, but with an ε₂ of 7.2 that is too damped to count as a plasmon. The lowest zero that is sharp, or has little loss, is the plasmon at 12.93 eV.", "Up to 8 eV, the mean ε₂ of the transitions between bands has a local peak of 8.8 at 4.2 eV. It is already over 1 at 0.3 eV, the lowest energy that is looked at, so no onset is given. A clear window, in which it stays under 1 just above the plasmon, is looked for only where the plasmon lies under 5 eV.", "At 633 nm, by axis, ε is −6.8 + 19i across c and 2.6 + 8.1i along c. Depending on the polarisation, it reflects 61% across c and 34% along c, a contrast of 27 points.", "Between 0.5 and 5 eV, a small sphere of it in water absorbs with its most prominent peak at 1.62 eV, where its cross-section for each volume is 15 μm² per μm³ and ε is −3.7 + 6.8i for the polarisation that absorbs most. By 5 eV that cross-section has risen further, to 73. The sphere's plasmon needs ε₁ near −3.5 and a small ε₂.", "From 1.79 eV to 2.99 eV, ε₁ is negative for one polarisation and positive for another, and that is the widest of several such stretches. But to count as hyperbolic it has to be larger in size than ε₂ in both, and no such range is 0.05 eV wide. Within that stretch it comes nearest at 2.64 eV, where ε is −7.0 + 9.1i across c and 5.7 + 10i along c."]}, "run_times": {"this_property": ["r²SCAN single point with independent-particle optics (10 atoms, 250 k-points, 129 bands, k·p interpolation between the k-points): 82 s on 4 vCPUs (AMD EPYC)."]}}